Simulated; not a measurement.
{"formula": "La8Ir3Pt2", "space_group": "P-1", "property": "relaxed structure and formation energy", "method": {"name": "r²SCAN", "program": "our DFT code", "known_error": "On alloys and other crystals with few anions or none in our tests, it missed measured formation enthalpies by 0.05 eV per atom and volumes by 1.5% on average. Its competing phases and elements may have used any of our builds. Put on one zero, their energies agreed within 0.13 meV per atom in nine of ten, but about one magnetic run in fifty ended in another state."}, "notes": ["A learned potential took the relaxation's first steps, and DFT finished it. No distortion of lower symmetry was looked for, except any that an order of spins or orbitals brings, so the crystal may be unstable against one.", "The values with spin–orbit coupling rest on a further run, with no atom moved. All the others leave it out. In our tests on six compounds, our DFT code and VASP differed by 0.01 eV per atom on average in the coupling's effect on the formation energy.", "The hull is built from a list of measured and predicted phases of these elements, in the same method. Most of those were relaxed by a learned potential and then loosely by DFT, which in a few left the potential's cell as it was.", "In our tests the cohesive energies of 22 transition metals missed by 0.4 eV per atom on average, and a compound carries its elements' errors in proportion.", "The states at the Fermi level are averaged over about 0.1 eV.", "A label such as La1 counts that element's sites, in the structure's order.", "The formation energy is relative to double hcp La, fcc Ir and fcc Pt.", "Our list of phases has no other structure of this formula, so none was compared."], "values": {"formation_energy_eV_per_atom": -0.821, "energy_above_hull_meV_per_atom": 45, "cohesive_energy_eV_per_atom": 5.76, "band_gap_eV": 0.0, "states_at_fermi_level_per_eV_per_atom": 0.76, "unenhanced_sommerfeld_coefficient_mJ_per_K2_per_mol_of_atoms": 1.79, "density_g_per_cm3": 8.65, "volume_Å3_per_atom": 30.69, "magnetic_order": "none", "formation_energy_with_spin_orbit_eV_per_atom": -0.793, "band_gap_with_spin_orbit_eV": 0.0, "states_at_fermi_level_with_spin_orbit_per_eV_per_atom": 0.74, "dimensions_of_bonding": 3, "is_polar": false, "nearest_neighbours_Å": {"La–Ir": 2.78, "La–Pt": 2.92}, "neighbours": {"La1": "2 Ir at 2.89 and 2.94 Å, 2 Pt at 3.07 and 3.08 Å and 7 La at 3.68 to 4.13 Å", "La2": "3 Ir (1 at 2.84, 1 at 2.96 and 1 at 3.06 Å), 1 Pt at 2.92 Å and 7 La at 3.69 to 3.97 Å", "La3": "2 Pt at 2.99 and 3.05 Å, 3 Ir (1 at 3.00, 1 at 3.03 and 1 at 3.55 Å) and 5 La at 3.68 to 3.95 Å", "La4": "2 Ir at 2.78 and 2.81 Å, 1 Pt at 2.97 Å and 5 La at 3.69 to 3.93 Å [1 more Pt at 3.81 Å]", "Ir1": "6 La (2 at 2.81, 2 at 2.84 and 2 at 3.00 Å) [octahedron, angles 82 to 98°]", "Ir2": "7 La (6 at 2.78 to 3.06 and 1 at 3.55 Å) and 1 Ir at 3.13 Å", "Pt": "6 La at 2.92 to 3.08 Å [octahedron, angles 74 to 118°]"}, "shortest_distances_of_other_pairs_Å": {"Ir–Pt": 3.88}, "lowest_mixture_of_other_formulas": [{"formula": "La2Ir", "space_group": "Pnma", "share_of_atoms": 0.692, "formation_energy_eV_per_atom": -0.685, "structure_is_from": "Alexandria"}, {"formula": "LaPt", "space_group": "Cmcm", "share_of_atoms": 0.308, "formation_energy_eV_per_atom": -1.273, "structure_is_from": "the Materials Project"}], "energy_above_that_mixture_meV_per_atom": 45}, "structure": {"cell": {"a": 7.373, "b": 7.676, "c": 8.241, "alpha": 104.26, "beta": 114.46, "gamma": 96.55}, "sites": [["La", "2i", 0.1791, 0.4052, 0.7034], ["La", "2i", 0.2317, 0.9266, 0.799], ["La", "2i", 0.3028, 0.3715, 0.2038], ["La", "2i", 0.3034, 0.8757, 0.2546], ["Ir", "1a", 0, 0, 0], ["Ir", "2i", 0.477, 0.7046, 0.0355], ["Pt", "2i", 0.2899, 0.666, 0.5103]], "relaxed_in": "r²SCAN", "before_relaxation": {"source": "a calculated one from the Alexandria database", "space_group": "P-1", "cell": {"a": 7.371, "b": 7.661, "c": 8.259, "alpha": 104.03, "beta": 114.24, "gamma": 96.94}, "sites": [["La", "2i", 0.1794, 0.4031, 0.6987], ["La", "2i", 0.2346, 0.9263, 0.7995], ["La", "2i", 0.2977, 0.3719, 0.198], ["La", "2i", 0.3016, 0.8798, 0.2582], ["Ir", "1a", 0, 0, 0], ["Ir", "2i", 0.4745, 0.704, 0.0357], ["Pt", "2i", 0.2933, 0.6654, 0.5111]]}}, "notes_on_the_results": {"notes": ["No lower state came from starting with parallel or opposed spins."]}, "run_times": {"relaxation_and_ground_state": ["The learned potential PET-MAD, first guess at the structure, which DFT may not use (13 atoms): 11 s on 4 vCPUs (AMD EPYC).", "Our DFT code, r²SCAN single point, 14 runs (13 atoms): from 10 s (100 k-points, light settings) to 40 s (100 k-points, spin-polarised, light settings) on 16 vCPUs (AMD EPYC), summing to 6.0 min.", "Our DFT code, r²SCAN relaxation (13 atoms, 100 k-points, 9 steps): 46 s on 16 vCPUs (AMD EPYC).", "Our DFT code, r²SCAN single point with band energies (13 atoms, 150 k-points, bands at 340 k-points): 47 s on 16 vCPUs (AMD EPYC).", "Our DFT code, r²SCAN single point with density of states (13 atoms, 60 k-points, 480-point k-mesh for the density of states): 25 s on 16 vCPUs (AMD EPYC).", "Our DFT code, r²SCAN+SOC single point with density of states (13 atoms, 60 k-points, 480-point k-mesh for the density of states): 2.9 min on 16 vCPUs (AMD EPYC).", "Together these used 2.9 vCPU-hours."]}}